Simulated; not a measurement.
{"formula": "CaN", "space_group": "C2/m", "property": "surface energy and band edges", "of": {"face": "(0 0 1)", "termination": "Ca, with N at 0.83 Å beneath it as cut"}, "method": {"name": "r²SCAN on a slab, with HSE06 for the band edges that are marked so", "program": "dft", "known_error": "Magnets with a gap are untested, and on ten faces of other crystals ionisation energies were on average 0.8 eV too low in r²SCAN and 0.4 eV off in HSE06, and up to 1.7 and 1.1 too low."}, "notes": ["The slab was started in the crystal's magnetic order, and no other was tried at the face.", "The band edges are the crystal's own, and leave out the face's states in the gap.", "The cut breaks 8.9 Ca–N (2.42 Å) bonds per nm², for the two new faces together.", "The slab's atoms weren't shaken in DFT, so any distortion that orders the orbitals at the face may have been missed. In our tests with a U on six faces whose ions have a choice of orbitals, shaking lowered two surface energies, by 12 and 23%.", "The slab is bare and stoichiometric. A learned potential (PET-OMat) chose its cut and starting positions, from which r²SCAN relaxed it, with its middle held. A reconstruction may have been missed.", "The remaining notes are on the crystal's structure and ground state.", "r²SCAN can choose the wrong magnetic order, or give one to a crystal that really has none."], "caution": "Some of these results are doubtful; see the notes after them.", "values": {"surface_energy_J_per_m2": 0.77, "ionisation_energy_eV": 1.81, "electron_affinity_eV": 1.17, "ionisation_energy_hse06_eV": 2.03, "electron_affinity_hse06_eV": 0.75, "gap_at_face_eV": 0.43, "empty_surface_states_below_conduction_bottom_eV": 0.21, "tensile_surface_stress_averaged_over_directions_N_per_m": 0.6, "outer_atoms_move_out_from_slab_middle_A": {"Ca": -0.11}}, "structure": {"cell": {"a": 12.659, "b": 3.552, "c": 6.264, "beta": 94.73}, "sites": [["Ca", "4i", 0.1455, 0, 0.4135], ["Ca", "4i", 0.3414, 0, 0.1143], ["N", "4i", 0.2589, 0, 0.7522], ["N", "4i", 0.4761, 0, 0.4093]], "relaxed_in": "r²SCAN", "starting_structure": "a guess, made by putting other elements into another crystal's structure, and relaxing or resizing it with learned potentials", "slab": {"atoms": 48, "thickness_A": 18.7, "surface_cell": {"a": 6.57, "b": 7.1, "gamma": 105.7}}}, "ground_state": {"method": "r²SCAN", "program": "dft", "energy_above_hull_meV_per_atom": 0, "magnetic_order": "antiferromagnetic"}, "notes_on_the_results": {"notes": ["The lowest of the face's empty states lies only 1.37 eV under the vacuum level, and so may reach well outside the face.", "The remaining notes are on the crystal's structure and ground state.", "Where a spin is spread over several atoms, as here, the gap in r²SCAN was typically about half of HSE06's in our tests."]}, "run_times": {"this_property": ["The learned potential PET-OMat, first guess at the structure, which DFT may not use (16 atoms): 8 s on 4 vCPUs (Intel Xeon).", "The learned potential PET-OMat, screening and relaxations of candidate slabs, 3 runs (at most 96 atoms): from 59 s (1 face) to 6.1 min (14 faces) on 16 vCPUs (AMD EPYC), summing to 8.4 min.", "r²SCAN single point, 18 runs (spin-polarised): from 11 s (16 atoms, 96 k-points) to 13 min (48 atoms, 64 k-points, cell with vacuum) on 16 vCPUs (AMD EPYC), summing to 46 min.", "r²SCAN relaxation in a fixed cell, 10 runs (spin-polarised, cell with vacuum): from 40 s (32 atoms, 16 k-points, 6 steps) to 7.9 min (48 atoms, 30 k-points, 7 steps) on 16 vCPUs (AMD EPYC), summing to 31 min.", "HSE06 single point with band energies (16 atoms, 36 k-points, bands at 6 k-points, spin-polarised): 32 s on 16 vCPUs (AMD EPYC).", "r²SCAN single point with band energies, 4 runs (spin-polarised): from 8 s (16 atoms, 36 k-points, bands at 1 k-point) to 3.3 min (64 atoms, 16 k-points, bands at 20 k-points, cell with vacuum) on 16 vCPUs (AMD EPYC), summing to 4.8 min.", "HSE06 single point, 4 runs (spin-polarised, cell with vacuum): from 1.9 min to 3.3 min (both of those: 32 atoms, 9 k-points) on 16 vCPUs (AMD EPYC), summing to 11 min.", "Together these used 27 vCPU-hours.", "These runs were for 4 cuts of its faces together."]}}